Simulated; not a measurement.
{"formula": "Ba2Au3Ga", "space_group": "Pmm2", "property": "plasma frequency and Fermi velocity", "method": {"name": "r²SCAN", "program": "The DFT code and BoltzTraP2 26.3.1", "known_error": "In our tests on 28 metals, its plasma frequencies missed the measured ones by 13% in the median and were mostly too high, most of all in the magnets Fe and FeSn, at 1.7 and 2.6 times the measured."}, "notes": ["BoltzTraP2 interpolated the bands from 1386 irreducible k-points. The sums over the Fermi surface are at 300 K, without spin–orbit coupling. The plasma frequency is Drude's, unscreened. All electrons are taken to have one mean free path λ, which isn't calculated. Correlations that make electrons heavier are left out."], "values": {"plasma_frequency_eV": 3.77, "rms_fermi_velocity_1e5_m_per_s": 5.34, "resistivity_times_mean_free_path_1e-16_ohm_m2": 20.0, "lowest_plasma_frequency_eV": 3.25, "highest_plasma_frequency_eV": 4.29, "resistivity_times_mean_free_path_along_best_axis_1e-16_ohm_m2": 16.1, "resistivity_times_mean_free_path_along_worst_axis_1e-16_ohm_m2": 23.1}, "structure": {"cell": {"a": 4.363, "b": 4.736, "c": 8.179}, "sites": [["Ba", "1a", 0, 0, 0], ["Ba", "1b", 0, 0.5, 0.4793], ["Au", "1c", 0.5, 0, 0.3292], ["Au", "1c", 0.5, 0, 0.678], ["Au", "1d", 0.5, 0.5, 0.129], ["Ga", "1d", 0.5, 0.5, 0.8088]], "relaxed_in": "r²SCAN", "starting_structure": "a calculated one from the Alexandria database"}, "ground_state": {"method": "r²SCAN", "program": "dft", "energy_above_hull_meV_per_atom": 28, "magnetic_order": "none"}, "notes_on_the_results": {"notes": ["The plasma frequency is 4.29 eV along c, 3.69 along b and 3.25 along a, with a root mean square of 3.77. On their own k-mesh, these sums have 0.54 states per eV and atom at the Fermi level.", "The resistivity times λ is 16.1 × 10⁻¹⁶ Ω m² along c, 22.5 along a and 23.1 along b, with a harmonic mean of 20.0."]}, "run_times": {"this_property": ["r²SCAN single point with band energies (6 atoms, 280 k-points, bands at 90 k-points): 32 s on 4 vCPUs (AMD EPYC).", "r²SCAN single point with band energies, 6 runs (6 atoms, 280 k-points): from 10 s (bands at 210 k-points) to 27 s (bands at 1,386 k-points) on 16 vCPUs (AMD EPYC), summing to 96 s.", "BoltzTraP2, band interpolation and Boltzmann transport, 4 runs (6 atoms, 5 bands): from 7 s (210 irreducible k-points) to 14 s (1,386 irreducible k-points) on 4 vCPUs (Intel Xeon), summing to 36 s.", "Together these used 30 vCPU-minutes."]}}